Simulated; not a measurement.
{"formula": "As2Se3", "space_group": "C2/m", "property": "a dopant's or impurity's charge states, levels and formation energy", "of": {"defect": "interstitial Zn"}, "series": ["Guests between the atoms in As2Se3 (C2/m)", "Zn between the atoms in different crystals"], "results": {"r²SCAN+rVV10": {"method": {"name": "r²SCAN+rVV10 supercell at one k-point, searched from several starting structures in PBEsol, with more supplied afterwards, corrected for its size, and set against HSE06's band edges, with the energies of the states that are stable or nearly so from a larger supercell of 100 atoms at four k-points", "program": "VASP 6.6.1 for the supercells and the alignment of the band edges, and our DFT code for the host's permittivities, gap in HSE06 and competing phases, with our own scripts for the search, the relaxations and the size correction", "known_error": "As it's run here, against 10 measured levels of interstitials (all in Si or Ge), this method was 0.08 eV off on average, or 7% of the gap (18% at worst), where guessing mid-gap is 27% off. Any that it didn't find in the gap (2) count as at its edge. That passed our mark. For impurities of all sorts it missed our pass mark in Ge, since it lacked over a fifth of the levels and it often mistook the change from one guest to another: 29 levels were 24% of the gap off on average, and mostly too high. The tests of the method as it's run here weren't blind: the calculation, and our rules for which values count, were refined after results on those cases had been seen, though nothing was fitted to them. Formation energies were checked only for 8 interstitial 3d metals in Si, and were 0.43 eV (16%) from measured ones on average, and mostly too low.", "formation_energies": "They are VASP's, all lowered by 0.03 eV, which is our DFT code's difference from it on single points at a charge of 0, each with its own elements. That is because VASP's PAW files here are lighter."}, "values": {"host_band_gap_in_HSE06_eV": 1.06, "stable_charges": [2, 0, -2], "further_charges_may_be_stable": true, "transition_levels": [{"charges": "+2/0", "above_valence_band_eV": 0.43, "below_conduction_band_eV": 0.64}, {"charges": "0/-2", "above_valence_band_eV": 0.78, "below_conduction_band_eV": 0.28}], "formation_energy_with_fermi_level_at_valence_band_top_eV": {"+2": 0.4, "+1": 1.02, "0": 1.25, "-2": 2.81}, "formation_energy_with_fermi_level_in_mid_gap_eV": 1.25, "growth_for_these_energies": {"favours_the_defect": "most", "chemical_potentials_from_elements_at_0_K_eV": {"Zn": -1.45}, "in_equilibrium_with": ["elemental As", "solid ZnSe from the Materials Project"]}, "capture_of_a_carrier": {"check_of_the_relaxation_energy": {"method": "r²SCAN+rVV10 in VASP, on its own structures, corrected for each cell's size", "in_the_first_supercell_at_one_k_point_eV": 0.54, "in_100_atoms_with_four_k_points_eV": 0.54, "doubt": "With the atoms held in the first supercell, that method's carrier may be mixed with its band, so that value isn't settled."}, "charge_before": 1, "captures": "hole", "zero_phonon_line_eV": 0.62, "relaxation_energy_eV": null, "mean_phonon_energy_meV": null, "huang_rhys_factor": null, "classical_barrier_to_nonradiative_capture_eV": null, "emission_peak_if_radiative_eV": null, "emission_width_at_300_K_eV": null}}, "bader_charges": {"method": "Bader's partition of r²SCAN+rVV10's density in our DFT code, on VASP's structures and spins, in units of e. They are usually much smaller than formal charges.", "by_the_cell's_charge": {"+2": {"guest": 0.86, "nearest_neighbours": [{"element": "As", "count": 2, "mean_charge": 0.65}, {"element": "Se", "count": 6, "mean_charge": -0.45, "in_the_perfect_crystal": -0.39}]}, "0": {"guest": 0.7, "nearest_neighbours": [{"element": "As", "count": 1, "mean_charge": 0.2}, {"element": "Se", "count": 3, "mean_charge": -0.5, "in_the_perfect_crystal": -0.41}]}, "−2": {"guest": 0.78, "nearest_neighbours": [{"element": "Se", "count": 4, "mean_charge": -0.54, "in_the_perfect_crystal": -0.38}]}}}, "second_code": {"method": "Our DFT code repeated the stable states in r²SCAN+rVV10 as single points on VASP's structures and spins, with its own PAW files and its own energies of the elements. It then searched each for a lower electronic state, with the spin free and the atoms held. The structures, the band edges, any change in a larger supercell and any hydrogen-like estimate are taken from the first calculation, so those aren't checked.", "levels_above_valence_band": {"(+2/0)": {"VASP_eV": 0.43, "dft_eV": 0.42, "difference_as_percent_of_the_gap": -0.3}}, "formation_energy_from_the_elements_in_mid_gap": {"VASP_eV": -0.17, "dft_eV": -0.2, "difference_as_percent": -19.6}, "search_by_charge": {"+2": "It found no state more than 0.05 eV lower.", "0": "It found no state more than 0.05 eV lower.", "−2": "It found no state more than 0.05 eV lower."}}}, "HSE06": {"method": {"name": "HSE06 supercell at one k-point, with the atoms relaxed from where r²SCAN+rVV10 left them after a search in PBEsol, and from the structures that were supplied afterwards, and corrected for its size, with r²SCAN+rVV10's changes of energy in a larger supercell of 100 atoms at four k-points", "program": "Our DFT code, after the semilocal runs in VASP 6.6.1, with our own scripts for the search, the relaxations and the size correction", "known_error": "As it's run here, against 9 measured levels of interstitials (all in Si or Ge), this method was 0.13 eV off on average, or 12% of the gap (28% at worst), where guessing mid-gap is 26% off. Any that it didn't find in the gap (2) count as at its edge. That missed our pass mark, since it lacked over a fifth of the levels. It gave no value for 1 more. For impurities of all sorts it missed our pass mark in Ge, since it lacked over a fifth of the levels and it often mistook the change from one guest to another: 30 levels were 24% of the gap off on average, and mostly too high. The tests of the method as it's run here weren't blind: the calculation, and our rules for which values count, were refined after results on those cases had been seen, though nothing was fitted to them."}, "values": {"host_band_gap_eV": 1.02, "stable_charges": null, "transition_levels": [{"charges": "+2/0", "above_valence_band_eV": 0.47, "below_conduction_band_eV": 0.55}, {"charges": "0/-2", "above_valence_band_eV": null, "below_conduction_band_eV": null}]}}, "DD-RSH-CAM": {"method": {"name": "DD-RSH-CAM supercell at one k-point, with the atoms relaxed from where r²SCAN+rVV10 left them after a search in PBEsol, and from the structures that were supplied afterwards, and corrected for its size, with r²SCAN+rVV10's changes of energy in a larger supercell of 100 atoms at four k-points", "program": "Our DFT code, after the semilocal runs in VASP 6.6.1, with our own scripts for the search, the relaxations and the size correction", "known_error": "As it's run here, against 9 measured levels of interstitials (all in Si or Ge), this method was 0.23 eV off on average, or 20% of the gap (54% at worst), and mostly too high, where guessing mid-gap is 26% off. Any that it didn't find in the gap (2) count as at its edge. That missed our pass mark, since it lacked over a fifth of the levels. It gave no value for 1 more. For impurities of all sorts it missed our pass mark in Ge, since it lacked over a fifth of the levels and it often mistook the change from one guest to another: 30 levels were 23% of the gap off on average, and mostly too high. The tests of the method as it's run here weren't blind: the calculation, and our rules for which values count, were refined after results on those cases had been seen, though nothing was fitted to them."}, "values": {"host_band_gap_eV": 0.94, "stable_charges": null, "transition_levels": [{"charges": "+2/0", "above_valence_band_eV": 0.52, "below_conduction_band_eV": 0.42}, {"charges": "0/-2", "above_valence_band_eV": null, "below_conduction_band_eV": null}]}}}, "formation_energy_from_the_elements_in_mid_gap": {"about": "The guest comes from its element at 0 K, and any atom that it replaces returns to its own, so no compound limits their chemical potentials. The Fermi level is in the middle of HSE06's gap, and each method has its own lowest charge there. The elements have r²SCAN's structures and magnetic orders in each method, but for weak moments and moves worth under 0.05 eV, and any change that r²SCAN found in a larger supercell is added in each. Unless it's noted otherwise, the r²SCAN and rev-vdW-DF2 values are VASP's, shifted by our DFT code's difference from it on single points in r²SCAN. The HSE06 value comes from the same code and supercells as its levels, with no dispersion forces. The rev-vdW-DF2 value comes from single points in VASP on r²SCAN's structures and spins, at each charge within 0.5 eV of the lowest in r²SCAN. HSE06's and rev-vdW-DF2's formation energies haven't been checked against measurements.", "r²SCAN+rVV10": {"program": "VASP, shifted towards our DFT code", "charge": 0, "energy_eV": -0.2}, "HSE06": {"no_value": "It isn't settled in this method."}, "rev-vdW-DF2": {"program": "VASP, shifted towards our DFT code", "charge": 0, "energy_eV": -0.04}, "agreement": {"on_the_sign": "too near zero to tell", "spread_eV": 0.16, "spread_as_percent_of_the_mean_size": 133}}, "explaining_quantities": {"about": "These are for the first supercell, and the charges that came out stable, except those whose energy is only an estimate. Each functional relaxes from the last one's structure, and stops once it's predicted to gain under 8 meV more (16 in r²SCAN, after its first step), so distances may be a few hundredths of an Å off its own minimum, or still the last one's. One k-point can split bonds that should be equal, by as much as 6% for a soft centre in a narrow gap, and so a splitting of that size doesn't show a real distortion. A guest's move off its site may be false too. Orbitals are Kohn–Sham ones at the supercell's one k-point, which misses the band edges, and count from that functional's own valence-band top with no correction for the cell's charge, so they aren't transition levels. The nearest atoms needn't all be bonded.", "host_band_edges_on_r²SCAN+rVV10's_structure_with_the_mean_potentials_aligned": {"r²SCAN+rVV10": {"valence_band_top_eV": 0.0, "conduction_band_bottom_eV": 0.74}, "HSE06": {"valence_band_top_eV": -0.15, "conduction_band_bottom_eV": 0.91}}, "host_static_permittivity_in_r²SCAN_principal_values": [13.2, 77.5, 100.7], "r²SCAN+rVV10": {"moments_and_shares": "within VASP's atomic spheres", "by_charge": {"+2": {"nearest_atoms_Å": {"Se": [2.62, 2.62, 2.62, 2.63, 2.68, 2.71], "As": [3.17, 3.18]}, "largest_move_of_a_host_atom_Å": 0.19, "the_cell's_moment_μB": 0, "highest_filled_orbital": {"eV": -0.09, "percent_on_the_guest": 1}, "lowest_empty_orbital": {"eV": 0.99, "percent_on_the_guest": 1}}, "0": {"nearest_atoms_Å": {"As": [2.4], "Se": [2.41, 2.43, 2.43]}, "largest_move_of_a_host_atom_Å": 1.64, "the_cell's_moment_μB": 0, "highest_filled_orbital": {"eV": 0.0, "percent_on_the_guest": 5}, "lowest_empty_orbital": {"eV": 1.0, "percent_on_the_guest": 0}}, "-2": {"nearest_atoms_Å": {"Se": [2.44, 2.45, 2.47, 2.54]}, "largest_move_of_a_host_atom_Å": 4.52, "the_cell's_moment_μB": 0, "highest_filled_orbital": {"eV": -0.05, "percent_on_the_guest": 1}, "lowest_empty_orbital": {"eV": 1.23, "percent_on_the_guest": 2}}}}, "HSE06": {"moments_and_shares": "Hirshfeld's and Voronoi's, in our DFT code", "by_charge": {"+2": {"is_settled": false, "nearest_atoms_Å": {"Se": [2.63, 2.63, 2.63, 2.64, 2.69, 2.71], "As": [3.17, 3.18]}, "largest_move_of_a_host_atom_Å": 0.17, "the_cell's_moment_μB": 0, "highest_filled_orbital": {"eV": -0.12, "percent_on_the_guest": 1}, "lowest_empty_orbital": {"eV": 1.34, "percent_on_the_guest": 1}}, "0": {"is_settled": false, "nearest_atoms_Å": {"As": [2.41], "Se": [2.43, 2.44, 2.44]}, "largest_move_of_a_host_atom_Å": 1.64, "the_cell's_moment_μB": 0, "highest_filled_orbital": {"eV": -0.01, "percent_on_the_guest": 4}, "lowest_empty_orbital": {"eV": 1.37, "percent_on_the_guest": 0}}, "-2": {"is_settled": false, "nearest_atoms_Å": {"Se": [2.44, 2.46, 2.48, 2.56]}, "largest_move_of_a_host_atom_Å": 4.54, "the_cell's_moment_μB": 0, "highest_filled_orbital": {"eV": -0.1, "percent_on_the_guest": 1}, "lowest_empty_orbital": {"eV": 1.6, "percent_on_the_guest": 2}}}}, "DD-RSH-CAM": {"moments_and_shares": "Hirshfeld's and Voronoi's, in our DFT code", "by_charge": {"+2": {"is_settled": false, "nearest_atoms_Å": {"Se": [2.64, 2.64, 2.64, 2.65, 2.71, 2.73], "As": [3.17, 3.19]}, "largest_move_of_a_host_atom_Å": 0.18, "the_cell's_moment_μB": 0, "highest_filled_orbital": {"eV": -0.11, "percent_on_the_guest": 0}, "lowest_empty_orbital": {"eV": 1.25, "percent_on_the_guest": 1}}, "0": {"is_settled": false, "nearest_atoms_Å": {"Se": [2.45, 2.47, 2.47], "As": [2.45]}, "largest_move_of_a_host_atom_Å": 1.68, "the_cell's_moment_μB": 0, "highest_filled_orbital": {"eV": 0.0, "percent_on_the_guest": 5}, "lowest_empty_orbital": {"eV": 1.27, "percent_on_the_guest": 0}}, "-2": {"is_settled": false, "nearest_atoms_Å": {"Se": [2.48, 2.5, 2.51, 2.59]}, "largest_move_of_a_host_atom_Å": 4.56, "the_cell's_moment_μB": 0, "highest_filled_orbital": {"eV": -0.08, "percent_on_the_guest": 1}, "lowest_empty_orbital": {"eV": 1.5, "percent_on_the_guest": 1}}}}}, "structure": {"host": {"relaxed_in": "r²SCAN+rVV10", "relaxed_by": "our DFT code", "cell": {"a": 13.681, "b": 3.733, "c": 9.505, "beta": 94.74}, "sites": [["As", "4i", 0.1153, 0, 0.4327], ["As", "4i", 0.2954, 0, 0.8623], ["Se", "4i", 0.131, 0, 0.966], ["Se", "4i", 0.2728, 0, 0.3345], ["Se", "4i", 0.4666, 0, 0.7111]], "starting_structure": "a measured one from the Crystallography Open Database"}, "defect_in_r²SCAN+rVV10": {"supercell_vectors_Å": [[-0.808, 0.0, 9.471], [6.841, -9.333, 0.016], [6.841, 9.333, 0.016]], "the_16_nearest_atoms_from_the_guest_by_charge_Å": {"+2": [["Se", -1.83, -1.85, 0.27], ["Se", 1.83, 1.86, -0.32], ["Se", 1.83, -1.86, -0.32], ["Se", -1.84, 1.86, 0.27], ["Se", 0.2, 0.0, 2.67], ["Se", -0.2, 0.0, -2.7], ["As", 2.86, 0.0, 1.35], ["As", -2.87, 0.0, -1.38], ["As", 1.2, 1.89, 4.0], ["Se", 0.22, 3.74, 2.65], ["As", 1.22, -1.89, 4.01], ["Se", 0.22, -3.74, 2.67], ["Se", -0.22, 3.73, -2.68], ["Se", -0.21, -3.74, -2.68], ["As", -1.2, 1.89, -4.03], ["As", -1.2, -1.89, -4.04]], "0": [["As", 2.12, 0.0, 1.12], ["Se", -1.82, 0.01, 1.59], ["Se", -0.15, -1.91, -1.49], ["Se", -0.16, 1.92, -1.48], ["Se", 1.51, 2.0, 2.44], ["Se", 1.5, -2.0, 2.45], ["Se", 3.26, 0.0, -1.51], ["As", -0.92, 1.85, 3.09], ["As", -0.93, -1.84, 3.1], ["As", 2.05, -1.93, -2.5], ["As", 2.04, 1.94, -2.51], ["As", 0.62, -3.75, 0.48], ["As", 0.63, 3.77, 0.47], ["As", -1.62, 0.01, -3.61], ["Se", -3.76, -1.85, -0.93], ["Se", -3.76, 1.87, -0.92]], "-2": [["Se", -2.37, -0.09, 0.54], ["Se", 0.88, 1.86, 1.33], ["Se", 0.77, -2.14, 0.95], ["Se", 0.99, 0.41, -2.3], ["As", 2.92, -0.8, -1.21], ["As", -1.7, 1.66, 2.39], ["As", -1.81, -1.95, 2.19], ["As", -0.04, 3.54, -0.14], ["Se", -1.95, 1.71, -2.49], ["Se", -1.66, -1.96, -2.55], ["As", -0.32, -3.89, -0.39], ["Se", -0.93, -0.21, 4.03], ["Se", 1.89, -2.43, -2.8], ["Se", -2.36, 3.51, 0.59], ["Se", 2.58, -0.17, 3.53], ["As", 1.66, 2.35, -3.46]]}}}, "notes": {"on all the methods": ["Charges from +2 to −2 were calculated, in a supercell of 50 atoms whose images lie 9.5 Å apart. There, at one mean-value k-point, away from Γ, VASP relaxed 64 defect structures with PBEsol, and then, with r²SCAN+rVV10, the best at each charge that the defect held. A relaxation stops, often at its first step in the second functional, once it is predicted to gain under 4 meV more in the first or 8 meV in the second (16 after its first step), and that gain is counted. One that runs out of steps may have up to 50 meV left. The size correction (after Kumagai and Oba) uses a static permittivity of 13 to 101 by axis. Of the structures in PBEsol, 36 began from random places, at charges of +2, +1 and 0, and three of these came to no usable end. Where PBEsol left other forms near the best there, the lowest few were relaxed in r²SCAN+rVV10 too. Last, three in PBEsol began from the best structure of a nearby charge. That stage, with its finds carried to nearby charges, lowered the first supercell's own state by 0.30 eV at +1 and 0.21 eV at 0. Since the first supercell's size can decide between close structures, one more of them, at a charge of +2, was relaxed in r²SCAN+rVV10 in a larger one too. No clearly lower state came of that. After all that, two more structures were supplied, since other runs of ours suggested a lower state or a further stable charge. At −1 and −2 there were two that we had reached by relaxations, at this charge or others, from a starting structure with the guest in a host atom's place and that atom beside it. Each was relaxed in r²SCAN+rVV10 in the first supercell and, if it was sound there, in the larger one, which decides. At −2 it gave the only state that the defect holds by itself in r²SCAN+rVV10. At −1 it came to no usable end in r²SCAN+rVV10. This study's search in PBEsol hadn't reached −1 and −2. Each form that we had reached so was also tried in PBEsol at any nearby charge where it seemed promising, and only the best were supplied.", "But for what was supplied, only its likeliest places and some random ones were calculated, so a lower one may have been missed.", "A guest that takes a host atom's site, and leaves that atom between the others, can count as this defect too, but the search often misses such forms. The values aren't compared with those of the two as separate defects, which may cost less.", "At a charge of −2 it has in effect taken one As's site in the first supercell, so the atom without a site is the host's.", "Only the nearest neighbours are listed, so longer bonds may be left out.", "Every value leaves out spin–orbit coupling, which in r²SCAN+rVV10 hardly changes the host's gap.", "The host was relaxed with its symmetry kept. On a coarser k-mesh that both codes took, VASP's gap with the supercell's PAW files differs from our DFT code's in HSE06 by −0.013 eV (−1.2%), and in DD-RSH-CAM by +0.009 eV (+0.9%).", "DD-RSH-CAM's share of exact exchange comes from the electronic permittivity in r²SCAN, and wasn't made self-consistent. Fitted to the screening in the random-phase approximation on r²SCAN's bands, its inverse range is 1.22 Å⁻¹.", "The search can still miss a lower structure. In 91 settled defects of a random sample, twelve further random starting structures at each charge that they held lowered the least energy at some Fermi level by over 0.1 eV in 11, in r²SCAN's first supercell. The median of those falls was 0.4 eV (17% of the gap), and the largest 1.9 eV. Counting unstable charges too, 27 of 424 states fell by over 0.1 eV. This record's values include no such further random structures.", "At a charge of +1 and 0, the stage with random starts replaced the search's earlier state, for a gain of under 0.5 eV. That earlier state didn't go on to any larger supercell or hybrid, where it could be the lower. ", "To scale any error here, 0.1 eV is 9.4% of this crystal's gap in HSE06. The tests and other runs of ours that the methods' notes cite mostly used earlier builds of the programs."], "on r²SCAN+rVV10": ["Aligned by the mean electrostatic potential, HSE06's valence-band top lies 0.15 eV below r²SCAN+rVV10's, and its conduction-band bottom 0.17 eV above r²SCAN+rVV10's, whose gap is 0.74 eV with the supercell's settings. Unless it is said below, a deep level stays put while those edges move, so its depth changes by that edge's shift.", "With r²SCAN+rVV10, VASP also relaxed the states that are stable or nearly so in a larger supercell, of 100 atoms whose images lie 13.7 Å apart, and corrected them likewise. That changed their energies by +0.07 eV at +2, +0.06 eV at +1, +0.07 eV at 0 and +0.31 eV at −2. In that cell they and the perfect crystal were last relaxed with four k-points in place of one, which by itself changed their energies by up to 0.05 eV. The results include those changes, while the structures and the relaxation that follows a capture are the first cell's. Any other charge takes the change of the nearest one that was repeated. Counting from the valence-band top, the first cell alone gave (+2/0) at 0.43 eV; (0/−2) unsettled at 0.66 eV.", "The level (+2/0) takes more than one electron at once (negative U), and there the charge +1 lies 0.19 eV higher. The level (0/−2) is where those two charges cross, but the charge −1 may be stable between them, since its hole might trap itself in so polar a crystal, and no distortion that would trap it was calculated. The charge of 0 may not be stable at all, since the state at a charge of −1 may lie lower.", "At a charge of +2, it has 6 Se at 2.62 to 2.71 Å and 2 As at 3.18 Å. At a charge of 0, it has 1 As at 2.40 Å and 3 Se at 2.42 Å, and one As atom has moved 1.6 Å away from it. At a charge of −2, it has 4 Se at 2.44 to 2.54 Å, and one As atom has moved 4.5 Å away from it.", "From its element at 0 K, whatever else that would form, it costs 1.45 eV less.", "At a charge of +1 the defect can capture a hole from the valence-band top, which frees 0.62 eV. The atoms then rearrange, by 36.1 amu^½ Å in mass-weighted distance. An atom moves by 1.5 Å or more, even to the nearest copy of the final structure. Any error in HSE06's gap passes into these energies. This capture is at the level (+2/+1), 0.62 eV above the valence-band top and 0.44 eV below the conduction-band bottom. That isn't among the levels above, since the state at a charge of +1 misses being stable by 0.19 eV where it comes nearest. In that state, with one unpaired electron and 46% of the atoms' spin on one As and one Se, it has 3 Se at 2.40 Å and 1 As at 2.40 Å, and one As atom has moved 1.3 Å away from it. With the atoms held, the captured hole's level lies near its band as the supercell's own run has that, which needn't be at the edge from which these energies count. So it may be mixed with that band's states, which would weaken the forces, and the relaxation energy, the phonons' energy, the Huang–Rhys factor, the barrier and any emission aren't settled. One pair of parabolas doesn't describe so long a move, so the phonons' energy, the Huang–Rhys factor and the barrier can't be trusted. In our tests of an earlier version of this method in GaN, emission peaks were 0.15 to 0.9 eV too low, or 4 to 26% of its gap.", "The study stops at a charge of −2, though the defect may have room for more electrons. So a level may be missing, and the formation energy too high where the Fermi level is high.", "These further numbers aren't settled. With a calculated band mass of 0.57 free-electron masses, a hydrogen-like model would bind the hole at a charge of −1 by roughly 0.014 eV.", "The chemical potentials rest on energies at 0 K in r²SCAN+rVV10, by our DFT code, of the elements, the host and any competing phases, each relaxed within its symmetry and searched for lower magnetic states in small cells. Those phases were picked from lists of known and predicted crystals by earlier calculations and learned potentials' estimates, so one may have been missed. Unmeasured cells that seem to be only the host with a little of the guest weren't counted.", "By these energies, which may misrank them, this crystal lies at least 14 meV per atom above another form of its formula. Competing phases that are at least four fifths that formula were raised by as much for that part of their atoms, or that difference would count many times over."], "on HSE06": ["Our DFT code then relaxed the perfect cell and five of the defect's structures in HSE06, on the same lattice but without dispersion forces. The perfect cell's atoms moved by up to 0.03 Å, which gained 0.09 eV, and the defect's structures were given the same moves beforehand. The valence-band top and the gap of 1.02 eV are HSE06's by our DFT code for the crystal's own cell, whose atoms were relaxed likewise, but on a k-mesh and with its symmetry kept. That narrowed the gap by 0.04 eV.", "At each structure's end our DFT code searched for a lower electronic state, with the net spin free. The atoms were held in that search, so it can miss a state that is lower only once they have moved. For the states that count it found none more than 0.03 eV lower.", "Last, this hybrid relaxed the defect straight from each supplied structure. At −2 that gave the state that counts, whose gain on relaxing is from there. At −1 that came to no usable end.", "With r²SCAN+rVV10, VASP also relaxed the states that are stable or nearly so in a larger supercell, of 100 atoms whose images lie 13.7 Å apart, and corrected them likewise. That changed their energies by +0.07 eV at +2, +0.06 eV at +1, +0.07 eV at 0 and +0.31 eV at −2. In that cell they and the perfect crystal were last relaxed with four k-points in place of one, which by itself changed their energies by up to 0.05 eV. HSE06 wasn't run in that cell, and its energies at those charges are given the same changes. Any other charge takes the change of the nearest one that was repeated.", "As the Fermi level rises through the gap, the defect's charge seems to go from +2 to 0, then −2. (+2/0) lies 0.47 eV above the valence-band top and 0.55 eV below the conduction-band bottom. It takes more than one electron at once (negative U), and there the charge +1 lies 0.27 eV higher. (0/−2) isn't settled: at a charge of −1, its hole might trap itself in so polar a crystal, and no distortion that would trap it was calculated. Whatever that state's energy, the charges 0 and −2 cross 0.73 eV above the valence-band top and 0.29 eV below the conduction-band bottom. The charge of 0 may not be stable at all, since the state at a charge of −1 may lie lower.", "Counting from the valence-band top, the study from r²SCAN+rVV10's energies, in HSE06's gap of 1.06 eV on r²SCAN's structure, has (+2/0) at 0.43 eV; (0/−2) unsettled at 0.78 eV.", "At a charge of +2, it has 6 Se at 2.63 to 2.71 Å and 2 As at 3.18 Å. At a charge of 0, it has 1 As at 2.41 Å and 3 Se at 2.43 Å, and one As atom has moved 1.6 Å away from it. At a charge of −2, it has 4 Se at 2.44 to 2.56 Å, and one As atom has moved 4.5 Å away from it.", "The defect's own relaxation in HSE06 gained 0.03 eV at +2, 0.04 eV at +1, 0.05 eV at 0 and 0.07 eV at −2.", "The following capture's numbers are only for information, and aren't settled, since one of its two states isn't counted as stable. At a charge of +1 the defect can capture a hole from the valence-band top, which frees 0.74 eV. The atoms then rearrange, by 36.1 amu^½ Å in mass-weighted distance, and give 0.66 eV to phonons, so the emission peaks at 0.08 eV. Of that relaxation, 0.10 eV is the correction for the cell's size, mostly for the ions' polarisation beyond it. The motion and its forces are only those within the cell. An atom moves by 1.5 Å or more, even to the nearest copy of the final structure. By the forces that set off that motion, the phonons' mean energy is 9 meV, and so the Huang–Rhys factor is 72. That makes the band 0.18 eV wide at half its height in the cold, and 0.44 eV at 300 K. The two states' parabolas cross 0.00 eV up, which is the classical barrier to capture without light. Any error in HSE06's gap passes into these energies. This capture is at the level (+2/+1), 0.74 eV above the valence-band top and 0.28 eV below the conduction-band bottom. That isn't among the levels above, since the state at a charge of +1 misses being stable by 0.27 eV where it comes nearest. In that state, with one unpaired electron and 46% of the atoms' spin on one As and one Se, it has 3 Se at 2.41 Å and 1 As at 2.42 Å, and one As atom has moved 1.3 Å away from it.", "The study stops at a charge of −2, though the defect may have room for more electrons. So a level may be missing where the Fermi level is high."], "on DD-RSH-CAM": ["Our DFT code then relaxed the perfect cell and five of the defect's structures in DD-RSH-CAM, on the same lattice but without dispersion forces. The perfect cell's atoms moved by up to 0.02 Å, which gained 0.05 eV, and the defect's structures were given the same moves beforehand. The valence-band top and the gap of 0.94 eV are DD-RSH-CAM's by our DFT code for the crystal's own cell, whose atoms were relaxed likewise, but on a k-mesh and with its symmetry kept. That narrowed the gap by 0.02 eV. DD-RSH-CAM's share of exact exchange falls from 100% at short range to 6% at long range, which is the inverse of the crystal's electronic permittivity, and is half way between at 0.4 Å.", "At each structure's end our DFT code searched for a lower electronic state, with the net spin free. The atoms were held in that search, so it can miss a state that is lower only once they have moved. For the states that count it found none more than 0.03 eV lower.", "Last, this hybrid relaxed the defect straight from each supplied structure. At −2 that gave the state that counts, whose gain on relaxing is from there. At −1 that came to no usable end.", "With r²SCAN+rVV10, VASP also relaxed the states that are stable or nearly so in a larger supercell, of 100 atoms whose images lie 13.7 Å apart, and corrected them likewise. That changed their energies by +0.07 eV at +2, +0.06 eV at +1, +0.07 eV at 0 and +0.31 eV at −2. In that cell they and the perfect crystal were last relaxed with four k-points in place of one, which by itself changed their energies by up to 0.05 eV. DD-RSH-CAM wasn't run in that cell, and its energies at those charges are given the same changes. Any other charge takes the change of the nearest one that was repeated.", "As the Fermi level rises through the gap, the defect's charge seems to go from +2 to 0, then −2. (+2/0) lies 0.52 eV above the valence-band top and 0.42 eV below the conduction-band bottom. It takes more than one electron at once (negative U), and there the charge +1 lies 0.33 eV higher. (0/−2) isn't settled: at a charge of −1, its hole might trap itself in so polar a crystal, and no distortion that would trap it was calculated. Whatever that state's energy, the charges 0 and −2 cross 0.68 eV above the valence-band top and 0.26 eV below the conduction-band bottom. The charge of 0 may not be stable at all, since the state at a charge of −1 may lie lower.", "Counting from the valence-band top, the study from r²SCAN+rVV10's energies, in HSE06's gap of 1.1 eV, has (+2/0) at 0.43 eV; (0/−2) unsettled at 0.78 eV. That puts (+2/0) 0.64 eV below HSE06's conduction-band bottom.", "At a charge of +2, it has 6 Se at 2.64 to 2.73 Å and 2 As at 3.18 Å. At a charge of 0, it has 1 As at 2.45 Å and 3 Se at 2.46 Å, and one As atom has moved 1.7 Å away from it. At a charge of −2, it has 4 Se at 2.48 to 2.59 Å, and one As atom has moved 4.6 Å away from it.", "The defect's own relaxation in DD-RSH-CAM gained 0.02 eV at +2, 0.05 eV at +1, 0.05 eV at 0 and 0.05 eV at −2.", "The following capture's numbers are only for information, and aren't settled, since one of its two states isn't counted as stable. At a charge of +1 the defect can capture an electron from the conduction-band bottom, which frees 0.75 eV. The atoms then move, by 5.5 amu^½ Å in mass-weighted distance, and give 0.44 eV to phonons, so the emission peaks at 0.31 eV. Of that relaxation, 0.06 eV is the correction for the cell's size, mostly for the ions' polarisation beyond it. The motion and its forces are only those within the cell. By the forces that set off that motion, the phonons' mean energy is 14 meV, and so the Huang–Rhys factor is 32. That makes the band 0.19 eV wide at half its height in the cold, and 0.36 eV at 300 K. The two states' parabolas cross 0.05 eV up, which is the classical barrier to capture without light. Any error in DD-RSH-CAM's gap passes into these energies. This capture is at the level (+1/0), 0.18 eV above the valence-band top and 0.75 eV below the conduction-band bottom. That isn't among the levels above, since the state at a charge of +1 misses being stable by 0.33 eV where it comes nearest. In that state, with one unpaired electron and 44% of the atoms' spin on one As and one Se, it has 3 Se at 2.42 Å and 1 As at 2.45 Å, and one As atom has moved 1.3 Å away from it.", "The study stops at a charge of −2, though the defect may have room for more electrons. So a level may be missing where the Fermi level is high."]}, "run_times": ["HSE06 single point, with a search for lower states, in our DFT code, 2 runs (50 to 51 atoms): 173 to 214 s each on 8 vCPUs (AMD EPYC, Intel Xeon).", "HSE06 relaxation, with a search for lower states, in our DFT code, 5 runs (50 to 51 atoms): 167 to 717 s each on 8 vCPUs (AMD EPYC, Intel Xeon).", "HSE06 band edges of the host in our DFT code (10 atoms): 22 s on 16 vCPUs (AMD EPYC).", "HSE06 relaxation of the host's own cell in our DFT code (10 atoms): 69 s on 8 vCPUs (AMD EPYC).", "HSE06 band edges of the host in our DFT code (10 atoms): 39 s on 8 vCPUs (AMD EPYC).", "DD-RSH-CAM single point, with a search for lower states, in our DFT code, 2 runs (50 to 51 atoms): 86 to 234 s each on 8 vCPUs (AMD EPYC).", "DD-RSH-CAM relaxation, with a search for lower states, in our DFT code, 4 runs (50 to 51 atoms): 208 to 1,005 s each on 8 vCPUs (AMD EPYC, Intel Xeon).", "DD-RSH-CAM band edges of the host in our DFT code (10 atoms): 30 s on 16 vCPUs (AMD EPYC).", "DD-RSH-CAM relaxation of the host's own cell in our DFT code (10 atoms): 66 s on 8 vCPUs (AMD EPYC).", "DD-RSH-CAM band edges of the host in our DFT code (10 atoms): 181 s on 8 vCPUs (Intel Xeon).", "HSE06 relaxation, with a search for lower states, in our DFT code, 2 runs (51 atoms): 15 to 29 s each on one H100.", "DD-RSH-CAM relaxation, with a search for lower states, in our DFT code, 2 runs (51 atoms): 19 to 27 s each on one H100.", "HSE06 single point of a reference in our DFT code (2 atoms): 15 s on 8 vCPUs (AMD EPYC).", "r²SCAN+rVV10 single point, with a search for lower states, in our DFT code, 4 runs (50 to 51 atoms): 51 to 80 s each on 8 vCPUs (AMD EPYC 9755, Intel Xeon).", "r²SCAN+rVV10 single point of a reference in our DFT code (2 atoms): 4 s on 8 vCPUs (AMD EPYC)."]}